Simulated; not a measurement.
{"formula": "P2Se", "space_group": "P2_1/m", "property": "phonon spectrum", "method": {"name": "harmonic phonons by finite displacements in r²SCAN+rVV10", "program": "The DFT code for the forces and phonopy 4.13 for the interpolation, with our own scripts for the force constants and sums", "known_error": "In our tests of r²SCAN on insulators without moments, the highest optical frequency at Γ, without any longitudinal shift, was typically 1.3% from the measured one (91 crystals) and the entropy at 298 K 1.2% (62), with nine in ten within about 6 and 4%, but one soft polar mode was 30% too low."}, "notes": ["The force constants are from frozen waves at 8 distinct wavevectors, on a superlattice that is at least 6 Å across.", "The LO–TO splitting is from Born charges and ε∞ found by perturbation theory with r²SCAN.", "The sums over the modes are given whether or not the crystal survives to each temperature, and leave out anharmonicity and thermal expansion.", "An instability between the calculated wavevectors could be missed, as could a weak one to a uniform strain.", "The Debye temperature is that of a Debye spectrum with the same mean frequency, and can lie far from the usual one, which rests on the sound waves.", "The dispersion's lines are in the reciprocal axes of the conventional cell, and run from Γ up to the wave that doubles the primitive cell. A point with * is interpolated, which is least sure for the lowest branches, and can make a real mode imaginary. At ζ = 0 the longitudinal modes have their shift for that direction. On a superlattice under 10 Å across, a low mode with * can be off by half or more, as one was in our test of HfVGe. Here the interpolation may well make the lowest modes too soft.", "Wavevectors q are in the reciprocal axes of the conventional cell."], "caution": "Some of these results are doubtful; see the notes after them.", "structure": {"cell": {"a": 5.281, "b": 3.391, "c": 7.474, "beta": 107.5}, "sites": [["P", "2e", -0.1186, 0.25, 0.367], ["P", "2e", 0.4683, 0.25, 0.3952], ["Se", "2e", 0.189, 0.25, 0.8541]], "relaxed_in": "r²SCAN+rVV10", "starting_structure": "a calculated one from the Alexandria database"}, "values": {"has_imaginary_modes": false, "highest_frequency_cm-1": 461, "optical_frequencies_at_gamma_cm-1": [80, 95, 127, 133, 158, 166, 225, 248, 264, 358, 378, 392, 395, 439, 459], "frequencies_at_zone_boundary_cm-1": {"q = (0, 0, 1/2)": [31, 38, 48, 70, 98, 122, 128, 159, 167, 224, 246, 268, 360, 374, 391, 398, 435, 459], "q = (1/2, 0, 1/2)": [41, 52, 84, 98, 99, 106, 141, 159, 181, 189, 240, 270, 375, 392, 396, 407, 447, 461], "q = (1/2, 0, 0)": [46, 62, 87, 91, 98, 98, 141, 158, 181, 185, 242, 271, 380, 396, 396, 404, 443, 458], "q = (1/2, 1/2, 1/2)": [63, 63, 139, 139, 146, 146, 168, 168, 206, 206, 286, 286, 355, 355, 389, 389, 428, 428], "q = (1/2, 1/2, 0)": [66, 66, 139, 139, 150, 150, 166, 166, 205, 205, 287, 287, 362, 362, 389, 389, 425, 425], "q = (0, 1/2, 0)": [73, 73, 133, 133, 154, 154, 170, 170, 210, 210, 289, 289, 350, 350, 379, 379, 415, 415], "q = (0, 1/2, 1/2)": [73, 73, 136, 136, 152, 152, 167, 167, 212, 212, 289, 289, 352, 352, 378, 378, 413, 413]}, "dispersion_cm-1": {"(ζ, 0, 0)": {"ζ = 0": [0, 0, 0, 80, 97, 127, 133, 158, 166, 225, 248, 264, 359, 378, 392, 395, 439, 459], "ζ = 1/8*": [18, 26, 29, 80, 101, 125, 129, 158, 168, 220, 247, 266, 364, 380, 392, 396, 439, 459], "ζ = 1/4*": [33, 48, 51, 81, 114, 118, 120, 158, 172, 208, 244, 268, 373, 387, 394, 398, 440, 459], "ζ = 3/8*": [43, 58, 73, 86, 107, 108, 132, 158, 177, 195, 242, 270, 379, 394, 395, 402, 442, 458], "ζ = 1/2": [46, 62, 87, 91, 98, 98, 141, 158, 181, 185, 242, 271, 380, 396, 396, 404, 443, 458]}, "(0, ζ, 0)": {"ζ = 0": [0, 0, 0, 80, 95, 127, 133, 158, 166, 225, 248, 319, 358, 378, 392, 395, 439, 459], "ζ = 1/8*": [11, 41, 74, 86, 98, 125, 132, 167, 178, 221, 268, 325, 357, 370, 384, 397, 431, 451], "ζ = 1/4*": [43, 76, 78, 113, 116, 137, 140, 176, 205, 213, 302, 335, 344, 352, 371, 405, 410, 432], "ζ = 3/8*": [65, 76, 111, 119, 139, 148, 166, 187, 188, 226, 302, 310, 338, 352, 374, 388, 412, 420], "ζ = 1/2": [73, 73, 133, 133, 154, 154, 170, 170, 210, 210, 289, 289, 350, 350, 379, 379, 415, 415]}, "(0, 0, ζ)": {"ζ = 0": [0, 0, 0, 80, 95, 127, 133, 158, 166, 225, 248, 264, 360, 378, 392, 396, 439, 459], "ζ = 1/8*": [11, 14, 17, 79, 96, 126, 132, 158, 166, 225, 248, 265, 360, 377, 391, 396, 438, 459], "ζ = 1/4*": [21, 27, 32, 76, 97, 124, 131, 159, 166, 225, 247, 266, 360, 376, 391, 397, 437, 459], "ζ = 3/8*": [28, 35, 44, 72, 98, 123, 129, 159, 166, 224, 247, 268, 360, 375, 391, 398, 435, 459], "ζ = 1/2": [31, 38, 48, 70, 98, 122, 128, 159, 167, 224, 246, 268, 360, 374, 391, 398, 435, 459]}}, "density_of_states": {"bin_width_cm-1": 25, "percent_of_modes": [0, 3, 9, 5, 8, 10, 9, 6, 5, 1, 1, 4, 4, 4, 7, 10, 7, 5, 2]}, "mean_frequency_cm-1": 236, "mean_frequency_by_element_cm-1": {"P": 286, "Se": 136}, "debye_temperature_of_the_mean_frequency_K": 453, "widest_gap_cm-1": 13, "branch_groups": [{"branches": 10, "range_cm-1": [0, 227], "kinetic_energy_percent": {"Se": 52, "P": 48}}, {"branches": 8, "range_cm-1": [240, 461], "kinetic_energy_percent": {"P": 90}}], "zero_point_energy_meV_per_atom": 43.9, "vibrational_free_energy_meV_per_atom": {"50 K": 43, "100 K": 40, "200 K": 25, "298 K": 0, "600 K": -116, "1000 K": -328}, "vibrational_entropy_J_per_K_mol_atoms": {"50 K": 3.1, "100 K": 9.1, "200 K": 20.0, "298 K": 28.2, "600 K": 44.4, "1000 K": 56.9}, "isochoric_heat_capacity_J_per_K_mol_atoms": {"50 K": 5.6, "100 K": 12.0, "200 K": 19.1, "298 K": 21.9, "600 K": 24.1, "1000 K": 24.6}, "isochoric_specific_heat_at_298_K_J_per_g_K": 0.466, "mean_on_site_force_constant_N_per_m": {"P": 175, "Se": 121}, "rms_displacement_along_one_axis_at_298_K_Å": null, "rms_displacement_along_one_axis_at_0_K_Å": {"P": 0.051, "Se": 0.047}, "rms_displacement_by_axis_at_298_K_Å": null}, "ground_state": {"method": "r²SCAN+rVV10", "program": "dft", "energy_above_hull_meV_per_atom": 38, "magnetic_order": "none"}, "notes_on_the_results": {"notes": ["The optical frequencies at Γ are without the shift of the longitudinal modes, which takes none above the highest.", "The zone's boundary is listed only where a wave doubles the cell. The softest mode there has 54% of its kinetic energy on Se and 46% on P, and moves the atoms mostly along a.", "In the interpolation, a few waves near zero frequency give 27% of the atoms' mass-weighted mean square displacement when warm. So the displacements at 298 K are unsettled and may be far off, and those at 0 K and the sums at 50 to 200 K are less sure than the rest.", "The displacements at 0 K are rough, since they rest on long waves that slide layers, chains or molecules past one another.", "The remaining notes are on the crystal's structure and ground state.", "The crystal's relaxation moved far from the starting structure.", "In r²SCAN+rVV10, a gap as narrow as this crystal's is often half the real one, or less."]}, "run_times": {"this_property": ["r²SCAN+rVV10 single point (6 atoms, 480 k-points): 21 s on 4 vCPUs (Intel Xeon).", "r²SCAN+rVV10 single point, 50 runs: from 6 s (6 atoms, 480 k-points) to 40 s (12 atoms, 240 k-points) on 16 vCPUs, summing to 15 min.", "r²SCAN DFPT permittivity and Born charges with their ground state (6 atoms, 288 k-points, 1,152-point k-mesh for the density and further k-points of its own for the field's response): 85 s on 16 vCPUs (Intel Xeon).", "phonopy, phonon spectrum and thermal properties from given force constants (6 atoms): 2 s on 4 vCPUs (Intel Xeon).", "phonopy, phonon density of states from given force constants (6 atoms): 1 s on 4 vCPUs (Intel Xeon).", "phonopy, phonon dispersion from given force constants (6 atoms): 2 s on 4 vCPUs (Intel Xeon).", "Together these used 4.4 vCPU-hours."]}}